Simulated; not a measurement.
{"formula": "Cs4Pu3O10", "space_group": "Amm2", "property": "refractive index and optical absorption", "method": {"name": "r²SCAN by independent particles, moved to HSE06's gap, without excitons, local fields, phonons or spin–orbit coupling", "program": "dft", "known_error": "In our test on PbTe, whose gap spin–orbit coupling nearly closes, this method falsely made it a solar cell of 28% efficiency."}, "notes": ["Spin–orbit coupling, which is left out, splits a partly filled f shell, and may change the gap and this spectrum markedly.", "The onsets share the error of HSE06's gap. We have no test on such magnets, and in our tests on four magnetic dioxides of actinides HSE06 missed the measured gap by 0.3 eV on average.", "Coordinates of k are in the reciprocal axes of the conventional cell.", "The remaining notes are on the crystal's structure and ground state.", "A partly filled 5f shell has several states in r²SCAN, and a calculation can end in one that is up to 0.1 eV per atom above the lowest, with another gap and another ranking of the magnetic orders. An order of the 5f electrons can distort a crystal far more here than it really does: in our tests it strained a cubic one by 3.5%.", "r²SCAN puts the filled 5f levels of plutonium too high and the empty ones too low, so the real gap may be much wider than r²SCAN's, as it was by 1.5 to 2 eV in our tests of three dioxides.", "The ground state's band edges weren't searched for again with spin–orbit coupling, so its gap with that may be too wide. The ground state's two gaps alone don't show whether spin–orbit coupling has inverted the bands.", "With spin–orbit coupling a gap in r²SCAN is usually too narrow, unless the bands are inverted, so it needn't be nearer the real one than the gap without.", "r²SCAN can choose the wrong magnetic order, or give one to a crystal that really has none."], "caution": "Some of these results are doubtful; see the notes after them.", "structure": {"cell": {"a": 6.201, "b": 6.208, "c": 32.685}, "sites": [["Cs", "2a", 0, 0, 0], ["Cs", "2a", 0, 0, 0.1367], ["Cs", "2a", 0, 0, 0.2741], ["Cs", "2a", 0, 0, 0.4123], ["Cs", "2b", 0.5, 0, 0.4995], ["Cs", "2b", 0.5, 0, 0.6366], ["Cs", "2b", 0.5, 0, 0.7742], ["Cs", "2b", 0.5, 0, 0.9136], ["Pu", "2a", 0, 0, 0.5707], ["Pu", "2a", 0, 0, 0.7054], ["Pu", "2a", 0, 0, 0.8405], ["Pu", "2b", 0.5, 0, 0.069], ["Pu", "2b", 0.5, 0, 0.2049], ["Pu", "2b", 0.5, 0, 0.3411], ["O", "2a", 0, 0, 0.5134], ["O", "2a", 0, 0, 0.6297], ["O", "2a", 0, 0, 0.7823], ["O", "2a", 0, 0, 0.8975], ["O", "2b", 0.5, 0, 0.0076], ["O", "2b", 0.5, 0, 0.1425], ["O", "2b", 0.5, 0, 0.2793], ["O", "2b", 0.5, 0, 0.3998], ["O", "8f", 0.2355, 0.2359, 0.7063], ["O", "8f", 0.2653, 0.2342, 0.3423], ["O", "8f", 0.265, 0.236, 0.0691]], "relaxed_in": "r²SCAN", "starting_structure": "a guess, made by putting other elements into a known structure and scaling its cell"}, "values": {"refractive_index_at_long_wavelengths": 2.19, "electronic_permittivity": 4.78, "refractive_index_at_589_nm": 2.42, "refractive_index_at_589_nm_by_polarisation": {"along a": 2.49, "along b": 2.47, "along c": 2.31}, "birefringence_at_long_wavelengths": 0.079, "birefringence_at_589_nm": 0.186, "abbe_number": null, "onset_of_direct_absorption_at_1_per_μm_eV": 2.19, "onset_above_band_gap_eV": 0.42, "onset_of_direct_absorption_at_10_per_μm_eV": 2.56, "direct_absorption_at_589_nm_per_μm": 0.3, "efficiency_of_an_ideal_solar_cell_0.5_μm_thick_by_direct_absorption_percent": 15.0}, "ground_state": {"method": "r²SCAN", "program": "dft", "energy_above_hull_meV_per_atom": 72, "magnetic_order": "ferromagnetic", "kind_of_order_is_decided_in_this_method": false}, "notes_on_the_results": {"notes": ["Spin–orbit coupling takes much of r²SCAN's gap, so this spectrum, which lacks it, may be far from the real one.", "Every transition is moved up by 1.51 eV, which makes the least direct gap 1.84 eV, as in HSE06. The band gap in HSE06 is 1.77 eV, and without phonons nothing is absorbed between the two.", "The transition across r²SCAN's least direct gap, at the zone-boundary point k = (0, 0.5, 0.5), is forbidden or nearly so: its Kane energy 2|p|²/m is under 0.01 eV. The first transition at that point whose mean Kane energy is 1 eV or more lies 1.47 eV higher.", "Direct absorption that is under 1 per μm, but can still matter in a thick piece, begins at the least direct gap of 1.84 eV.", "Some polarisation reaches 1 per μm at 2.14 eV, and at 2.38 eV all of them do, a spread of 0.24 eV. By axis, it is first reached at 2.38 eV along a, 2.25 eV along b and 2.14 eV along c. In between, the strongest absorption falls back to 1.9 per μm, at 2.38 eV.", "Up to 9 eV, the mean ε₂, smoothed by 0.1 eV, has peaks of 3.0 at 2.7 eV, 2.5 at 3.8 eV and 4.6 at 6.7 eV.", "Light of 589 nm lies above the direct gap, so the index there is the real part of a complex one, which we haven't tested and which can change fast with the wavelength. The mean index rises by 0.4921 from 656 to 486 nm, for an Abbe number of 2.9, which doesn't count, since the crystal absorbs at or near those wavelengths.", "Sunlight (AM1.5G) offers 20.4 mA/cm² above the band gap of 1.77 eV, of which a film 500 nm thick on a mirror, with no reflection at its front, absorbs 11.2 by direct transitions. With only the radiative loss of a perfect absorber with that gap, a film's efficiency would be 15.0%. That is as uncertain as the absorption near the edge.", "The shift exceeds the gap that it corrects, so the strength of the absorption near the edge is uncertain. Where that absorption is strong, the index is uncertain too, even at long wavelengths. In a magnet one shift for all transitions is crude, and those within an ion's own shell, which colour many such crystals, are missing. With Pu, spin–orbit coupling could lower the edge by anything from almost nothing to about 1.2 eV, and no value from this spectrum is corrected for that. If p, d or f levels of Pu form a band edge, spin–orbit coupling mixes them, which can brighten a weak or forbidden transition, though not one that parity forbids, and can shrink the spread between polarisations. r²SCAN misplaces the f levels of Pu, so the transitions from or to them are unreliable.", "The remaining notes are on the crystal's structure and ground state.", "The crystal's relaxation began in space group I4/mmm with 17 atoms in the primitive cell, and didn't keep that symmetry.", "The ground state's moments on plutonium are the spins alone, without the orbital moments that spin–orbit coupling brings. The real moments on plutonium, and their order, may be quite different, or they may vanish.", "The magnetic order is undecided, since an order that lay near or below parallel spins in rougher runs has no final run on this structure."]}, "run_times": {"this_property": ["HSE06 single point with band energies, 3 runs (34 atoms, 20 k-points, spin-polarised): from 28 min to 4.8 h (both of those: bands at 4 k-points) on 32 vCPUs (Intel Xeon), summing to 6.0 h.", "PBEsol+U single point, 2 runs (34 atoms, 9 k-points, spin-polarised): 3.8 to 17 min each on 4 vCPUs (Intel Xeon).", "PBEsol+U search for the lowest filling of the orbitals (34 atoms, 9 k-points, spin-polarised, light settings): 22 min on 16 vCPUs (Intel Xeon).", "HSE06 single point with band energies, with its SCF unconverged (34 atoms, 20 k-points, bands at 4 k-points, spin-polarised): 6.1 min on 32 vCPUs (Intel Xeon).", "r²SCAN single point with independent-particle optics, 2 runs (34 atoms, 60 k-points, spin-polarised): 5.9 min (1 k-point for the optics, 113 empty bands) and 1.7 h (195 empty bands, k·p interpolation between the k-points) on 16 vCPUs.", "Together these used 232 vCPU-hours."]}}